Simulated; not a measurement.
{"series": "Ions by the loss of O from Rh(O)X2, in the gas", "what_changes": "the ligand X", "about": "These values are gathered from the members' own records, and the series may have further members that aren't given here. A pair of members is compared in the methods that have both. The methods disagree on it if two put it in opposite orders, each by more than any stated margin, and it's otherwise too close to tell if one is within that margin. Signs are counted likewise. A percentage is null where the mean size is within the margin. Agreement between methods doesn't show that they're right.", "quantities": [{"quantity": "the threshold at 0 K of dissociative attachment, with the electron on what is lost, in eV", "methods_and_checks": ["A threshold is the least energy that an electron has to bring for the parts at rest, with no barrier or resonance calculated, and a negative one means that the step gives out energy. Single points in PySCF, in a triple-zeta basis with diffuse functions (quadruple zeta for CCSD(T)), on ωB97X-D3(BJ) structures, with a shared spin–orbit shift and, unless the value is vertical, zero-point energy. A member may never have been made. Each ion has the lowest form that any start reached. Other isomers weren't searched for, and may lie lower. Thresholds of attachment aren't checked against measurements."], "members": [{"member": "e⁻ + Rh(O)H2 → RhH2 + O⁻ (X = H)", "note": "ωB97M-V is 0.37 eV from CCSD(T) for this value, so the main value is unsure.", "ωB97M-V": 1.73, "PBE0-D3(BJ)": 1.96, "r²SCAN-D4": 2.41, "B2GP-PLYP-D3(BJ)": 1.99, "CCSD(T)": 2.1}, {"member": "e⁻ + RhOF2 → RhF2 + O⁻ (X = F)", "note": "ωB97M-V is 0.56 eV from CCSD(T) for this value, so the main value is unsure. CCSD(T) is unsure, since its triples move it by 0.77 eV for this value.", "ωB97M-V": 1.32, "PBE0-D3(BJ)": 1.66, "r²SCAN-D4": 2.3, "B2GP-PLYP-D3(BJ)": 2.09, "CCSD(T)": 1.88}, {"member": "e⁻ + RhOCl2 → RhCl2 + O⁻ (X = Cl)", "note": "ωB97M-V is 0.62 eV from CCSD(T) for this value, so the main value is unsure. CCSD(T) is unsure, since its triples move it by 0.76 eV for this value.", "ωB97M-V": 1.65, "PBE0-D3(BJ)": 2.0, "r²SCAN-D4": 2.56, "B2GP-PLYP-D3(BJ)": 2.66, "CCSD(T)": 2.27}, {"member": "e⁻ + RhOBr2 → RhBr2 + O⁻ (X = Br)", "note": "ωB97M-V is 0.66 eV from CCSD(T) for this value, so the main value is unsure. CCSD(T) is unsure, since its triples move it by 0.80 eV for this value.", "ωB97M-V": 1.75, "PBE0-D3(BJ)": 2.1, "r²SCAN-D4": 2.64, "B2GP-PLYP-D3(BJ)": 2.83, "CCSD(T)": 2.41}, {"member": "e⁻ + RhOI2 → RhI2 + O⁻ (X = I)", "note": "The methods disagree on the spin of RhI2: the doublet is lower in B2GP-PLYP-D3(BJ), by up to 0.07 eV. The relaxed RhI2 is taken as the quartet in every method. ωB97M-V is 0.67 eV from CCSD(T) for this value, so the main value is unsure. Its own record has more doubts.", "ωB97M-V": 1.84, "PBE0-D3(BJ)": 2.16, "r²SCAN-D4": 2.67, "B2GP-PLYP-D3(BJ)": 2.97, "CCSD(T)": 2.51}, {"member": "e⁻ + RhO(OH)2 → Rh(OH)2 + O⁻ (X = OH, hydroxo)", "note": "ωB97M-V is 0.66 eV from CCSD(T) for this value, so the main value is unsure. CCSD(T) is unsure, since its triples move it by 0.80 eV for this value.", "ωB97M-V": 2.02, "PBE0-D3(BJ)": 2.4, "r²SCAN-D4": 3.06, "B2GP-PLYP-D3(BJ)": 2.82, "CCSD(T)": 2.67}], "agreement": {"margin": 0.05, "all methods": {"on_each_member's_sign": {"agree": 6, "disagree": 0}, "on_each_pair's_order": {"agree": 9, "disagree": 3, "too_close_to_tell": 3}}, "PBE0-D3(BJ) against ωB97M-V": {"on_each_member's_sign": {"agree": 6, "disagree": 0}, "on_each_pair's_order": {"agree": 13, "disagree": 0, "too_close_to_tell": 2}, "mean_difference": 0.328, "mean_absolute_difference_as_percent_of_the_mean_size": 19.1, "mean_absolute_difference_in_changes_between_members_as_percent_of_their_mean_size": 20.8}, "r²SCAN-D4 against ωB97M-V": {"on_each_member's_sign": {"agree": 6, "disagree": 0}, "on_each_pair's_order": {"agree": 12, "disagree": 1, "too_close_to_tell": 2}, "mean_difference": 0.888, "mean_absolute_difference_as_percent_of_the_mean_size": 51.7, "mean_absolute_difference_in_changes_between_members_as_percent_of_their_mean_size": 55.5}, "B2GP-PLYP-D3(BJ) against ωB97M-V": {"on_each_member's_sign": {"agree": 6, "disagree": 0}, "on_each_pair's_order": {"agree": 10, "disagree": 3, "too_close_to_tell": 2}, "mean_difference": 0.842, "mean_absolute_difference_as_percent_of_the_mean_size": 49.0, "mean_absolute_difference_in_changes_between_members_as_percent_of_their_mean_size": 134.2}, "CCSD(T) against ωB97M-V": {"on_each_member's_sign": {"agree": 6, "disagree": 0}, "on_each_pair's_order": {"agree": 13, "disagree": 1, "too_close_to_tell": 1}, "mean_difference": 0.588, "mean_absolute_difference_as_percent_of_the_mean_size": 34.2, "mean_absolute_difference_in_changes_between_members_as_percent_of_their_mean_size": 44.7}}}, {"quantity": "the threshold at 0 K of dissociative ionisation, in eV", "methods_and_checks": ["A threshold is the least energy that an electron has to bring for the parts at rest, with no barrier or resonance calculated, and a negative one means that the step gives out energy. Single points in PySCF, in a triple-zeta basis with diffuse functions (quadruple zeta for CCSD(T)), on ωB97X-D3(BJ) structures, with a shared spin–orbit shift and, unless the value is vertical, zero-point energy. A member may never have been made. Each ion has the lowest form that any start reached. Other isomers weren't searched for, and may lie lower. The check that follows covers only the members that are marked as within it. On 16 measured thresholds of dissociative ionisation (of halomethanes, three hydrides and three carbonyls), ωB97M-V is off by a mean of 0.25 eV (2.1%), which passes the limit of 3% that was set beforehand, as do its trends."], "members": [{"member": "e⁻ + RhOF2 → RhF2⁺ + O + 2 e⁻ (X = F)", "note": "ωB97M-V is 0.53 eV from CCSD(T) for this value, so the main value is unsure. CCSD(T) is unsure, since its triples move it by 0.64 eV for this value.", "ωB97M-V": 13.57, "PBE0-D3(BJ)": 13.71, "r²SCAN-D4": 14.29, "B2GP-PLYP-D3(BJ)": 14.23, "CCSD(T)": 14.09}, {"member": "e⁻ + RhOCl2 → RhCl2⁺ + O + 2 e⁻ (X = Cl)", "note": "The methods disagree on the spin of RhCl2⁺: the triplet is lower in ωB97M-V, by up to 0.05 eV. The relaxed RhCl2⁺ is taken as the quintet in every method. CCSD(T) is unsure, since its triples move it by 0.75 eV for this value.", "ωB97M-V": 13.46, "PBE0-D3(BJ)": 13.37, "r²SCAN-D4": 13.73, "B2GP-PLYP-D3(BJ)": 13.94, "CCSD(T)": 13.79}, {"member": "e⁻ + RhOBr2 → RhBr2⁺ + O + 2 e⁻ (X = Br)", "note": "The methods disagree on the spin of RhBr2⁺: the singlet is lower in B2GP-PLYP-D3(BJ), by up to 0.17 eV. The relaxed RhBr2⁺ is taken as the triplet in every method. The methods disagree on the spin of RhBr2⁺: the quintet is lower in PBE0-D3(BJ) and r²SCAN-D4, by up to 0.16 eV. The relaxed RhBr2⁺ is taken as the triplet in every method. Its own record has more doubts.", "ωB97M-V": 12.91, "PBE0-D3(BJ)": 13.01, "r²SCAN-D4": 13.49, "B2GP-PLYP-D3(BJ)": 13.7, "CCSD(T)": 13.29}, {"member": "e⁻ + RhOI2 → RhI2⁺ (rearranged) + O + 2 e⁻ (X = I)", "note": "RhI2⁺ has 1 new I–I contact at a bonding distance (2.68 Å). So this value isn't comparable with an intact ion's. ωB97M-V is 0.76 eV from CCSD(T) for this value, so the main value is unsure. CCSD(T) is unsure, since its triples move it by 1.13 eV for this value.", "ωB97M-V": 11.9, "PBE0-D3(BJ)": 12.32, "r²SCAN-D4": 13.24, "B2GP-PLYP-D3(BJ)": 12.95, "CCSD(T)": 12.66}, {"member": "e⁻ + RhO(OH)2 → Rh(OH)2⁺ + O + 2 e⁻ (X = OH, hydroxo)", "note": "ωB97M-V is 0.43 eV from CCSD(T) for this value, so the main value is unsure. The triplet of Rh(OH)2⁺ lies too close to its singlet to be sure of its spin.", "ωB97M-V": 12.65, "PBE0-D3(BJ)": 12.92, "r²SCAN-D4": 13.47, "B2GP-PLYP-D3(BJ)": 13.2, "CCSD(T)": 13.07}], "agreement": {"margin": 0.05, "all methods": {"on_each_member's_sign": {"agree": 5, "disagree": 0}, "on_each_pair's_order": {"agree": 9, "disagree": 0, "too_close_to_tell": 1}}, "PBE0-D3(BJ) against ωB97M-V": {"on_each_member's_sign": {"agree": 5, "disagree": 0}, "on_each_pair's_order": {"agree": 10, "disagree": 0}, "mean_difference": 0.168, "mean_absolute_difference_as_percent_of_the_mean_size": 1.6, "mean_absolute_difference_in_changes_between_members_as_percent_of_their_mean_size": 28.7}, "r²SCAN-D4 against ωB97M-V": {"on_each_member's_sign": {"agree": 5, "disagree": 0}, "on_each_pair's_order": {"agree": 9, "disagree": 0, "too_close_to_tell": 1}, "mean_difference": 0.746, "mean_absolute_difference_as_percent_of_the_mean_size": 5.8, "mean_absolute_difference_in_changes_between_members_as_percent_of_their_mean_size": 57.3}, "B2GP-PLYP-D3(BJ) against ωB97M-V": {"on_each_member's_sign": {"agree": 5, "disagree": 0}, "on_each_pair's_order": {"agree": 10, "disagree": 0}, "mean_difference": 0.706, "mean_absolute_difference_as_percent_of_the_mean_size": 5.5, "mean_absolute_difference_in_changes_between_members_as_percent_of_their_mean_size": 33.3}, "CCSD(T) against ωB97M-V": {"on_each_member's_sign": {"agree": 5, "disagree": 0}, "on_each_pair's_order": {"agree": 10, "disagree": 0}, "mean_difference": 0.482, "mean_absolute_difference_as_percent_of_the_mean_size": 3.7, "mean_absolute_difference_in_changes_between_members_as_percent_of_their_mean_size": 24.1}}}, {"quantity": "the threshold at 0 K of dissociative attachment, with the electron on what remains, in eV", "methods_and_checks": ["A threshold is the least energy that an electron has to bring for the parts at rest, with no barrier or resonance calculated, and a negative one means that the step gives out energy. Single points in PySCF, in a triple-zeta basis with diffuse functions (quadruple zeta for CCSD(T)), on ωB97X-D3(BJ) structures, with a shared spin–orbit shift and, unless the value is vertical, zero-point energy. A member may never have been made. Each ion has the lowest form that any start reached. Other isomers weren't searched for, and may lie lower. Thresholds of attachment aren't checked against measurements."], "members": [{"member": "e⁻ + RhOF2 → RhF2⁻ + O (X = F)", "note": "CCSD(T) is unsure, since its triples move it by 0.87 eV for this value.", "ωB97M-V": 0.28, "PBE0-D3(BJ)": 0.6, "r²SCAN-D4": 1.24, "B2GP-PLYP-D3(BJ)": 0.83, "CCSD(T)": 0.61}, {"member": "e⁻ + RhOCl2 → RhCl2⁻ + O (X = Cl)", "note": "ωB97M-V is 0.55 eV from CCSD(T) for this value, so the main value is unsure. CCSD(T) is unsure, since its triples move it by 1.00 eV for this value.", "ωB97M-V": -0.26, "PBE0-D3(BJ)": 0.19, "r²SCAN-D4": 0.87, "B2GP-PLYP-D3(BJ)": 0.58, "CCSD(T)": 0.28}, {"member": "e⁻ + RhOBr2 → RhBr2⁻ + O (X = Br)", "note": "ωB97M-V is 0.59 eV from CCSD(T) for this value, so the main value is unsure. CCSD(T) is unsure, since its triples move it by 1.03 eV for this value.", "ωB97M-V": -0.33, "PBE0-D3(BJ)": 0.16, "r²SCAN-D4": 0.86, "B2GP-PLYP-D3(BJ)": 0.62, "CCSD(T)": 0.26}, {"member": "e⁻ + RhOI2 → RhI2⁻ + O (X = I)", "note": "ωB97M-V is 0.75 eV from CCSD(T) for this value, so the main value is unsure. CCSD(T) is unsure, since its triples move it by 1.10 eV for this value.", "ωB97M-V": -0.42, "PBE0-D3(BJ)": 0.13, "r²SCAN-D4": 0.85, "B2GP-PLYP-D3(BJ)": 0.66, "CCSD(T)": 0.33}, {"member": "e⁻ + RhO(OH)2 → Rh(OH)2⁻ + O (X = OH, hydroxo)", "note": "ωB97M-V is 0.40 eV from CCSD(T) for this value, so the main value is unsure. CCSD(T) is unsure, since its triples move it by 0.88 eV for this value.", "ωB97M-V": 1.55, "PBE0-D3(BJ)": 1.94, "r²SCAN-D4": 2.6, "B2GP-PLYP-D3(BJ)": 2.14, "CCSD(T)": 1.94}], "agreement": {"margin": 0.05, "all methods": {"on_each_member's_sign": {"agree": 2, "disagree": 3}, "on_each_pair's_order": {"agree": 7, "disagree": 2, "too_close_to_tell": 1}}, "PBE0-D3(BJ) against ωB97M-V": {"on_each_member's_sign": {"agree": 2, "disagree": 3}, "on_each_pair's_order": {"agree": 8, "disagree": 0, "too_close_to_tell": 2}, "mean_difference": 0.44, "mean_absolute_difference_as_percent_of_the_mean_size": 77.5, "mean_absolute_difference_in_changes_between_members_as_percent_of_their_mean_size": 12.3}, "r²SCAN-D4 against ωB97M-V": {"on_each_member's_sign": {"agree": 2, "disagree": 3}, "on_each_pair's_order": {"agree": 7, "disagree": 0, "too_close_to_tell": 3}, "mean_difference": 1.12, "mean_absolute_difference_as_percent_of_the_mean_size": 197.2, "mean_absolute_difference_in_changes_between_members_as_percent_of_their_mean_size": 16.7}, "B2GP-PLYP-D3(BJ) against ωB97M-V": {"on_each_member's_sign": {"agree": 2, "disagree": 3}, "on_each_pair's_order": {"agree": 7, "disagree": 1, "too_close_to_tell": 2}, "mean_difference": 0.802, "mean_absolute_difference_as_percent_of_the_mean_size": 141.2, "mean_absolute_difference_in_changes_between_members_as_percent_of_their_mean_size": 31.2}, "CCSD(T) against ωB97M-V": {"on_each_member's_sign": {"agree": 2, "disagree": 3}, "on_each_pair's_order": {"agree": 7, "disagree": 1, "too_close_to_tell": 2}, "mean_difference": 0.52, "mean_absolute_difference_as_percent_of_the_mean_size": 91.5, "mean_absolute_difference_in_changes_between_members_as_percent_of_their_mean_size": 22.9}}}]}